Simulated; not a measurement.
{"material": "Zn(0001) on AlF₃(11−20) (rhombohedral trifluoride structure)", "family": "metal films on oxides and halides", "design": {"metal": "Zn(0001)", "substrate": "AlF3(11-20)"}, "interface": "Zn(0001) on AlF₃(11−20) (rhombohedral trifluoride structure)", "metal_structure": "hcp", "model": "A clean film on a clean face, at 0 K. It is strained to a common cell with at least six of its atoms to a layer, and never to a smaller one or a multiple of that, even where the two lattices match, so it usually meets the face at many different sites. The work of adhesion is the work to part them, or twice the metal's surface energy if that is less. The contact angle follows from it by the Young–Dupré equation.", "method": "r²SCAN+rVV10 with PAW at 450 eV, in the DFT code. The learned potential PET-MAD searched for the face's reconstruction and the film's placing, and DFT relaxed the lowest that it found, with the ceramic's lower half held and the film's outer layers rigid. There is no dipole correction. Each material's crystal and surface energy, and an insulator's band edges, were calculated once beforehand, and aren't among this design's timed runs.", "check_against_measurements": {"summary": "The work of adhesion was compared with published wetting, mostly read at second hand (Harding 1970, Ogino 1973, Li 1992, Gladkikh 2015, and others). Nearly all is of liquid drops, whose works were divided by 0.78, the median ratio of the liquids' measured tensions to the calculated surface energies. On 46 pairs, changes were 0.73 J/m² off, against 0.84 for predicting none, but changes of substrate alone were no better than predicting none, and Fe, Co and Ni on silica came out about 1 J/m² too low. So the least change is supported only for a change of metal. A single contact angle, fitted to all pairs, does better, at 0.60. Pairs that reacted in the laboratory were left out, though some are allowed here, such as Ti on MgO. The angle was not scored, and the height and the barrier are unchecked. Three pairs that were found later, on Y₂O₃ and BaTiO₃, were missed by 0.4 to 0.6 J/m², and leave those figures nearly as they are. Only 16 of the listed crystals were compared, so the rest are unchecked, as are films of Sb, Bi and compounds.", "properties": {"work of adhesion": {"bar": "missed, with an error in a change of 0.73 J/m² where at most 0.45 was allowed, and 73% of signs right where 80% were needed", "least_change_taken_as_resolved": "0.8 J/m²"}}, "failed": {"a work of adhesion's change between two substrates": "an error in a change of 0.68 J/m², against a bar of 0.45 and 0.60 for predicting no change"}}, "warnings": ["A barrier below about 1 eV may be no barrier at all, since r²SCAN's Fermi level stops near its own conduction edge, which lies up to 0.8 eV below HSE06's."], "work_of_adhesion_J_per_m2": 0.22, "work_to_part_J_per_m2": 0.22, "work_to_part_before_sides_relax_J_per_m2": 0.22, "work_to_part_by_PET_MAD_J_per_m2": 0.29, "given_back_as_sides_relax_J_per_m2": {"film": 0.0, "ceramic": 0.0}, "contact_angle_degrees": 129, "metal_surface_energy_J_per_m2": 0.58, "ceramic_surface_energy_mean_of_both_faces_J_per_m2": 1.27, "first_layer_above_highest_ceramic_atom_angstrom": 2.87, "first_layer_to_nearest_ceramic_atom": {"Zn–F": {"least_angstrom": 2.81, "mean_angstrom": 3.4, "film_atoms": 12, "film_atoms_near_the_least": 4, "near_means_within_angstrom": 0.35}, "Zn–Al": {"least_angstrom": 4.23, "mean_angstrom": 4.57, "film_atoms": 12, "film_atoms_near_the_least": 7, "near_means_within_angstrom": 0.35}}, "in_the_top_angstrom_of_a_cell_of_the_bare_face": "3 F", "area_angstrom2": 69.3, "film_principal_strains": [0.0297, -0.0554], "angle_as_laid_between_film_shortest_in_plane_bond_and_face_shortest_repeat_degrees": 0.0, "k_mesh": [5, 2, 1], "electron_barrier_with_HSE06_edges_eV": 0.96, "ceramic_HSE06_gap_on_its_mesh_eV": 10.71, "barrier_range_over_the_middle_atoms_eV": 0.2, "barrier_definition": "The bulk's HSE06 conduction edge, lined up on the electrostatic potential at the slab's middle atoms, less the slab's r²SCAN+rVV10 Fermi level. The range is the span of those atoms' line-ups. That span is between single sites of a thin, relaxed slab, and isn't the mean's error. In 173 test designs the innermost atoms alone moved the mean by at most about 0.25 eV.", "bulk_HSE06_and_r2SCAN_edges_seconds_on_16_CPUs": 45, "crystals": ["AlF₃ is indexed in R-3c, with a = 4.802 Å, c = 12.491 Å, as DFT relaxed it. It started from the Crystallography Open Database's entry 1000467, which PET-MAD relaxed first."], "structure_relaxed_by_PET_MAD": {"cell_angstrom": [[0.284, 4.994, 0.0], [-13.867, 0.0, 0.0], [0.0, 0.0, 30.876]], "elements": ["F", "F", "F", "F", "F", "F", "Al", "Al", "Al", "Al", "F", "F", "F", "F", "F", "F", "F", "F", "F", "F", "F", "F", "Al", "Al", "Al", "Al", "F", "F", "F", "F", "F", "F", "F", "F", "F", "F", "F", "F", "Al", "Al", "Al", "Al", "F", "F", "F", "F", "F", "F", "F", "F", "F", "F", "F", "F", "Al", "Al", "Al", "Al", "F", "F", "F", "F", "F", "F", "Zn", "Zn", "Zn", "Zn", "Zn", "Zn", "Zn", "Zn", "Zn", "Zn", "Zn", "Zn", "Zn", "Zn", "Zn", "Zn", "Zn", "Zn", "Zn", "Zn", "Zn", "Zn", "Zn", "Zn", "Zn", "Zn", "Zn", "Zn", "Zn", "Zn", "Zn", "Zn", "Zn", "Zn", "Zn", "Zn", "Zn", "Zn", "Zn", "Zn", "Zn", "Zn", "Zn", "Zn", "Zn", "Zn", "Zn", "Zn"], "positions_angstrom": [[-3.936, 0.872, 5.5], [-10.87, 0.872, 5.5], [-6.182, 4.122, 5.5], [-13.116, 4.122, 5.5], [-1.734, 0.0, 6.392], [-8.668, 0.0, 6.392], [-13.571, 4.937, 6.85], [-6.637, 4.937, 6.85], [-3.481, 0.057, 6.85], [-10.415, 0.057, 6.85], [-4.917, 4.994, 7.476], [-11.851, 4.994, 7.476], [-0.208, 1.531, 7.646], [-7.142, 1.531, 7.646], [-2.976, 3.464, 7.646], [-9.909, 3.464, 7.646], [-0.15, 3.963, 8.249], [-7.084, 3.963, 8.249], [-3.035, 1.031, 8.248], [-9.968, 1.031, 8.248], [-5.059, 2.497, 8.707], [-11.992, 2.497, 8.707], [-3.332, 2.525, 9.167], [-10.266, 2.525, 9.167], [-13.719, 2.47, 9.167], [-6.786, 2.47, 9.167], [-1.592, 2.497, 9.636], [-8.526, 2.497, 9.636], [-6.526, 0.996, 10.129], [-13.46, 0.996, 10.129], [-3.591, 3.998, 10.129], [-10.524, 3.998, 10.129], [-3.713, 1.55, 10.676], [-10.645, 1.548, 10.679], [-6.409, 3.447, 10.677], [-13.34, 3.443, 10.677], [-1.449, 4.996, 11.12], [-8.384, 4.996, 11.137], [-13.578, 4.965, 11.544], [-6.638, 4.97, 11.55], [-3.475, 0.031, 11.549], [-10.413, 0.024, 11.546], [-5.197, -0.002, 12.056], [-12.139, 0.001, 12.053], [-0.309, 1.466, 12.505], [-7.222, 1.474, 12.51], [-2.867, 3.535, 12.512], [-9.832, 3.521, 12.51], [-0.076, 4.056, 13.138], [-7.002, 4.07, 13.141], [-3.108, 0.95, 13.135], [-10.054, 0.92, 13.139], [-5.049, 2.505, 13.293], [-11.999, 2.498, 13.29], [-3.324, 2.549, 13.875], [-10.263, 2.516, 13.866], [-13.726, 2.455, 13.861], [-6.781, 2.474, 13.87], [-1.587, 2.492, 14.41], [-8.529, 2.498, 14.374], [-3.771, 3.348, 15.277], [-10.736, 3.17, 15.333], [-6.325, 1.792, 15.321], [-13.262, 1.686, 15.282], [-1.775, 0.235, 18.076], [-1.637, 2.73, 18.155], [-4.024, 1.462, 18.184], [-6.392, 0.217, 18.162], [-3.872, 3.96, 17.732], [-6.255, 2.726, 17.998], [-8.646, 1.504, 18.17], [-11.054, 0.3, 18.235], [-8.506, 3.998, 18.178], [-10.873, 2.784, 17.792], [-13.276, 1.508, 17.653], [-13.108, 4.004, 18.207], [-0.87, 1.382, 20.59], [-0.741, 3.88, 20.531], [-3.123, 2.632, 20.577], [-5.496, 1.395, 20.541], [-3.266, 0.126, 20.594], [-5.346, 3.889, 20.604], [-7.738, 2.649, 20.589], [-10.134, 1.388, 20.627], [-7.876, 0.149, 20.605], [-9.997, 3.873, 20.559], [-12.367, 2.616, 20.533], [-12.514, 0.131, 20.625], [-1.709, 0.19, 23.006], [-1.568, 2.687, 23.006], [-3.95, 1.438, 23.006], [-6.332, 0.19, 23.006], [-3.808, 3.935, 23.006], [-6.19, 2.687, 23.006], [-8.572, 1.438, 23.006], [-10.954, 0.19, 23.006], [-8.43, 3.935, 23.006], [-10.812, 2.687, 23.006], [-13.195, 1.438, 23.006], [-13.053, 3.935, 23.006], [-0.868, 1.438, 25.376], [-0.726, 3.935, 25.376], [-3.108, 2.687, 25.376], [-5.49, 1.438, 25.376], [-3.25, 0.19, 25.376], [-5.349, 3.935, 25.376], [-7.731, 2.687, 25.376], [-10.113, 1.438, 25.376], [-7.873, 0.19, 25.376], [-9.971, 3.935, 25.376], [-12.353, 2.687, 25.376], [-12.495, 0.19, 25.376]]}, "structure_relaxed_by_DFT": {"cell_angstrom": [[0.284, 4.994, 0.0], [-13.867, 0.0, 0.0], [0.0, 0.0, 30.876]], "elements": ["F", "F", "F", "F", "F", "F", "Al", "Al", "Al", "Al", "F", "F", "F", "F", "F", "F", "F", "F", "F", "F", "F", "F", "Al", "Al", "Al", "Al", "F", "F", "F", "F", "F", "F", "F", "F", "F", "F", "F", "F", "Al", "Al", "Al", "Al", "F", "F", "F", "F", "F", "F", "F", "F", "F", "F", "F", "F", "Al", "Al", "Al", "Al", "F", "F", "F", "F", "F", "F", "Zn", "Zn", "Zn", "Zn", "Zn", "Zn", "Zn", "Zn", "Zn", "Zn", "Zn", "Zn", "Zn", "Zn", "Zn", "Zn", "Zn", "Zn", "Zn", "Zn", "Zn", "Zn", "Zn", "Zn", "Zn", "Zn", "Zn", "Zn", "Zn", "Zn", "Zn", "Zn", "Zn", "Zn", "Zn", "Zn", "Zn", "Zn", "Zn", "Zn", "Zn", "Zn", "Zn", "Zn", "Zn", "Zn", "Zn", "Zn"], "positions_angstrom": [[-3.936, 0.872, 5.5], [-10.87, 0.872, 5.5], [-6.182, 4.122, 5.5], [-13.116, 4.122, 5.5], [-1.734, 0.0, 6.392], [-8.668, 0.0, 6.392], [-13.571, 4.937, 6.85], [-6.637, 4.937, 6.85], [-3.481, 0.057, 6.85], [-10.415, 0.057, 6.85], [-4.917, 4.994, 7.476], [-11.851, 4.994, 7.476], [-0.208, 1.531, 7.646], [-7.142, 1.531, 7.646], [-2.976, 3.464, 7.646], [-9.909, 3.464, 7.646], [-0.15, 3.963, 8.249], [-7.084, 3.963, 8.249], [-3.035, 1.031, 8.248], [-9.968, 1.031, 8.248], [-5.059, 2.497, 8.707], [-11.992, 2.497, 8.707], [-3.332, 2.525, 9.167], [-10.266, 2.525, 9.167], [-13.719, 2.47, 9.167], [-6.786, 2.47, 9.167], [-1.592, 2.497, 9.636], [-8.526, 2.497, 9.636], [-6.526, 0.996, 10.129], [-13.46, 0.996, 10.129], [-3.591, 3.998, 10.129], [-10.524, 3.998, 10.129], [-3.712, 1.527, 10.636], [-10.644, 1.526, 10.638], [-6.407, 3.468, 10.637], [-13.342, 3.468, 10.638], [-1.45, 4.996, 11.105], [-8.385, 4.992, 11.11], [-13.582, 4.963, 11.58], [-6.646, 4.963, 11.579], [-3.471, 0.034, 11.579], [-10.407, 0.03, 11.58], [-5.2, -0.001, 12.032], [-12.136, 0.0, 12.032], [-0.303, 1.465, 12.497], [-7.233, 1.466, 12.494], [-2.88, 3.529, 12.49], [-9.825, 3.528, 12.499], [-0.071, 4.024, 13.107], [-7.001, 4.028, 13.106], [-3.115, 0.973, 13.104], [-10.052, 0.965, 13.107], [-5.058, 2.497, 13.271], [-11.998, 2.495, 13.276], [-3.338, 2.567, 13.89], [-10.272, 2.554, 13.896], [-13.72, 2.433, 13.897], [-6.783, 2.436, 13.892], [-1.595, 2.497, 14.381], [-8.526, 2.497, 14.372], [-3.802, 3.495, 15.174], [-10.746, 3.424, 15.217], [-6.312, 1.548, 15.201], [-13.252, 1.528, 15.198], [-1.749, 0.215, 18.084], [-1.597, 2.711, 18.093], [-3.991, 1.456, 18.124], [-6.366, 0.212, 18.093], [-3.846, 3.954, 18.024], [-6.222, 2.712, 18.1], [-8.605, 1.465, 18.105], [-10.994, 0.222, 18.112], [-8.464, 3.963, 18.092], [-10.851, 2.716, 18.087], [-13.225, 1.468, 18.005], [-13.091, 3.968, 18.127], [-0.871, 1.407, 20.494], [-0.733, 3.905, 20.505], [-3.115, 2.659, 20.488], [-5.496, 1.409, 20.517], [-3.255, 0.159, 20.513], [-5.351, 3.907, 20.508], [-7.735, 2.66, 20.511], [-10.122, 1.411, 20.507], [-7.879, 0.161, 20.51], [-9.979, 3.906, 20.492], [-12.361, 2.655, 20.504], [-12.501, 0.161, 20.526], [-1.73, 0.196, 22.837], [-1.588, 2.693, 22.837], [-3.97, 1.444, 22.837], [-6.352, 0.196, 22.837], [-3.828, 3.942, 22.837], [-6.211, 2.693, 22.837], [-8.593, 1.444, 22.837], [-10.975, 0.196, 22.837], [-8.451, 3.942, 22.837], [-10.833, 2.693, 22.837], [-13.215, 1.444, 22.837], [-13.073, 3.942, 22.837], [-0.889, 1.444, 25.207], [-0.747, 3.942, 25.207], [-3.129, 2.693, 25.207], [-5.511, 1.444, 25.207], [-3.271, 0.196, 25.207], [-5.369, 3.942, 25.207], [-7.751, 2.693, 25.207], [-10.134, 1.444, 25.207], [-7.893, 0.196, 25.207], [-9.992, 3.942, 25.207], [-12.374, 2.693, 25.207], [-12.516, 0.196, 25.207]]}, "run_times": ["search of a film's placings with PET-MAD (112 atoms): 68 s on 16 vCPUs (AMD EPYC).", "r²SCAN+rVV10 relaxation of a slab, 5 runs (48 to 112 atoms): 44 to 1,700 s each on 16 vCPUs (AMD EPYC, Intel Xeon).", "r²SCAN+rVV10 levels of a slab (112 atoms): 51 s on 16 vCPUs (AMD EPYC)."]}